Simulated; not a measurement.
{"series": "A molecule breaks one of a surface atom's bonds (the etchant: HF; the proton's relay: none; the surface: amorphous Si₂N₂O with 1.7 NH₂, 3.4 OH and 3.4 NH per nm²; the site: 1; the atom's end groups: (OH); the atom's bonds to the solid: 3; the kind of bond: one to the solid)", "what_changes": "the bond", "about": "These values are gathered from the members' own records, and the series may have further members that aren't given here. A pair of members is compared in the methods that have both. The methods disagree on it if two put it in opposite orders, each by more than any stated margin, and it's otherwise too close to tell if one is within that margin. Signs are counted likewise. A percentage is null where the mean size is within the margin. Agreement between methods doesn't show that they're right.", "quantities": [{"quantity": "the barrier from the lowest earlier minimum on the surface to the saddle, in eV", "methods_and_checks": ["Plane-wave PAW DFT on slabs in VASP 6.6.1, with no zero-point terms. A learned potential proposed the structures, r²SCAN+rVV10 converged them, and any other method is a single point on those. Where 17 saddles from the same search were set against experiments, mostly for small molecules on silicon and metals, r²SCAN+rVV10's energy from the gas was off by 0.38 eV on average (70% of their mean size), and too low in 16. Against seven measured activation energies of eliminations from silanes, halodisilanes and germanes in the gas, r²SCAN+rVV10 with zero-point terms was off by 0.18 eV on average (8%), and missed our mark on the changes between like reactions (0.28 eV off, or about 100% of their mean size). On those molecules ωB97M-V (7%) and CCSD(T) (5%) met our marks. The highest step of one atom's removal didn't predict the measured activation energies of eight whole etches of Si and SiO₂, and missed our mark. Three of those, all by halogens or their atoms, had a stage for which no path to a stable product was found, and the other five were off by 0.8 eV on average (about 80%). These checks, and any counts of repeated searches, are from calculations in our DFT code, another code. The quickest 26 of 28 steps that were searched afresh in both codes had the same sort of outcome, though in one a search found only a part of the path. Their r²SCAN+rVV10 barriers and other energies differed by a mean 0.018 eV (under 2%), and by at most 0.05 eV but for two reaction energies (0.13 and 0.28 eV), whose searches probably found different products. The other 2 weren't compared. RPBE has no dispersion term, so can put a state that dispersion binds, as it does a large adsorbed molecule, far too high. The methods' agreement is therefore also counted without it."], "members": [{"member": "to *NH (a back bond)", "note": "Its own record lists a doubt.", "r²SCAN+rVV10": 1.03, "HSE06-D3(BJ)": 1.08, "rev-vdW-DF2": 0.96, "RPBE": 0.92}, {"member": "to *O (a back bond)", "note": "Its own record lists a doubt.", "r²SCAN+rVV10": 1.79, "HSE06-D3(BJ)": 1.91, "rev-vdW-DF2": 1.73, "RPBE": 1.85}], "agreement": {"margin": 0.03, "all methods but RPBE": {"on_each_member's_sign": {"agree": 2, "disagree": 0}, "on_each_pair's_order": {"agree": 1, "disagree": 0}}, "all methods": {"on_each_member's_sign": {"agree": 2, "disagree": 0}, "on_each_pair's_order": {"agree": 1, "disagree": 0}}, "HSE06-D3(BJ) against r²SCAN+rVV10": {"on_each_member's_sign": {"agree": 2, "disagree": 0}, "on_each_pair's_order": {"agree": 1, "disagree": 0}, "mean_difference": 0.085, "mean_absolute_difference_as_percent_of_the_mean_size": 6.0, "mean_absolute_difference_in_changes_between_members_as_percent_of_their_mean_size": 9.2}, "rev-vdW-DF2 against r²SCAN+rVV10": {"on_each_member's_sign": {"agree": 2, "disagree": 0}, "on_each_pair's_order": {"agree": 1, "disagree": 0}, "mean_difference": -0.065, "mean_absolute_difference_as_percent_of_the_mean_size": 4.6, "mean_absolute_difference_in_changes_between_members_as_percent_of_their_mean_size": 1.3}, "RPBE against r²SCAN+rVV10": {"on_each_member's_sign": {"agree": 2, "disagree": 0}, "on_each_pair's_order": {"agree": 1, "disagree": 0}, "mean_difference": -0.025, "mean_absolute_difference_as_percent_of_the_mean_size": 6.0, "mean_absolute_difference_in_changes_between_members_as_percent_of_their_mean_size": 22.4}}}, {"quantity": "the largest rise on the whole way from the reactants to the products, any desorption included, in eV", "methods_and_checks": ["Plane-wave PAW DFT on slabs in VASP 6.6.1, with no zero-point terms. A learned potential proposed the structures, r²SCAN+rVV10 converged them, and any other method is a single point on those. Where 17 saddles from the same search were set against experiments, mostly for small molecules on silicon and metals, r²SCAN+rVV10's energy from the gas was off by 0.38 eV on average (70% of their mean size), and too low in 16. Against seven measured activation energies of eliminations from silanes, halodisilanes and germanes in the gas, r²SCAN+rVV10 with zero-point terms was off by 0.18 eV on average (8%), and missed our mark on the changes between like reactions (0.28 eV off, or about 100% of their mean size). On those molecules ωB97M-V (7%) and CCSD(T) (5%) met our marks. The highest step of one atom's removal didn't predict the measured activation energies of eight whole etches of Si and SiO₂, and missed our mark. Three of those, all by halogens or their atoms, had a stage for which no path to a stable product was found, and the other five were off by 0.8 eV on average (about 80%). These checks, and any counts of repeated searches, are from calculations in our DFT code, another code. The quickest 26 of 28 steps that were searched afresh in both codes had the same sort of outcome, though in one a search found only a part of the path. Their r²SCAN+rVV10 barriers and other energies differed by a mean 0.018 eV (under 2%), and by at most 0.05 eV but for two reaction energies (0.13 and 0.28 eV), whose searches probably found different products. The other 2 weren't compared. RPBE has no dispersion term, so can put a state that dispersion binds, as it does a large adsorbed molecule, far too high. The methods' agreement is therefore also counted without it."], "members": [{"member": "to *NH (a back bond)", "note": "Its own record lists a doubt.", "r²SCAN+rVV10": 1.03, "HSE06-D3(BJ)": 1.08, "rev-vdW-DF2": 0.96, "RPBE": 0.92}, {"member": "to *O (a back bond)", "note": "Its own record lists a doubt.", "r²SCAN+rVV10": 1.79, "HSE06-D3(BJ)": 1.91, "rev-vdW-DF2": 1.73, "RPBE": 1.85}], "agreement": {"margin": 0.03, "all methods but RPBE": {"on_each_member's_sign": {"agree": 2, "disagree": 0}, "on_each_pair's_order": {"agree": 1, "disagree": 0}}, "all methods": {"on_each_member's_sign": {"agree": 2, "disagree": 0}, "on_each_pair's_order": {"agree": 1, "disagree": 0}}, "HSE06-D3(BJ) against r²SCAN+rVV10": {"on_each_member's_sign": {"agree": 2, "disagree": 0}, "on_each_pair's_order": {"agree": 1, "disagree": 0}, "mean_difference": 0.085, "mean_absolute_difference_as_percent_of_the_mean_size": 6.0, "mean_absolute_difference_in_changes_between_members_as_percent_of_their_mean_size": 9.2}, "rev-vdW-DF2 against r²SCAN+rVV10": {"on_each_member's_sign": {"agree": 2, "disagree": 0}, "on_each_pair's_order": {"agree": 1, "disagree": 0}, "mean_difference": -0.065, "mean_absolute_difference_as_percent_of_the_mean_size": 4.6, "mean_absolute_difference_in_changes_between_members_as_percent_of_their_mean_size": 1.3}, "RPBE against r²SCAN+rVV10": {"on_each_member's_sign": {"agree": 2, "disagree": 0}, "on_each_pair's_order": {"agree": 1, "disagree": 0}, "mean_difference": -0.025, "mean_absolute_difference_as_percent_of_the_mean_size": 6.0, "mean_absolute_difference_in_changes_between_members_as_percent_of_their_mean_size": 22.4}}}, {"quantity": "the saddle's energy from the gas, in eV", "methods_and_checks": ["Plane-wave PAW DFT on slabs in VASP 6.6.1, with no zero-point terms. A learned potential proposed the structures, r²SCAN+rVV10 converged them, and any other method is a single point on those. Where 17 saddles from the same search were set against experiments, mostly for small molecules on silicon and metals, r²SCAN+rVV10's energy from the gas was off by 0.38 eV on average (70% of their mean size), and too low in 16. Against seven measured activation energies of eliminations from silanes, halodisilanes and germanes in the gas, r²SCAN+rVV10 with zero-point terms was off by 0.18 eV on average (8%), and missed our mark on the changes between like reactions (0.28 eV off, or about 100% of their mean size). On those molecules ωB97M-V (7%) and CCSD(T) (5%) met our marks. The highest step of one atom's removal didn't predict the measured activation energies of eight whole etches of Si and SiO₂, and missed our mark. Three of those, all by halogens or their atoms, had a stage for which no path to a stable product was found, and the other five were off by 0.8 eV on average (about 80%). These checks, and any counts of repeated searches, are from calculations in our DFT code, another code. The quickest 26 of 28 steps that were searched afresh in both codes had the same sort of outcome, though in one a search found only a part of the path. Their r²SCAN+rVV10 barriers and other energies differed by a mean 0.018 eV (under 2%), and by at most 0.05 eV but for two reaction energies (0.13 and 0.28 eV), whose searches probably found different products. The other 2 weren't compared. RPBE has no dispersion term, so can put a state that dispersion binds, as it does a large adsorbed molecule, far too high. The methods' agreement is therefore also counted without it."], "members": [{"member": "to *NH (a back bond)", "note": "Its own record lists a doubt.", "r²SCAN+rVV10": 0.15, "HSE06-D3(BJ)": 0.26, "rev-vdW-DF2": 0.14, "RPBE": 0.5}, {"member": "to *O (a back bond)", "note": "Its own record lists a doubt.", "r²SCAN+rVV10": 0.86, "HSE06-D3(BJ)": 1.05, "rev-vdW-DF2": 0.87, "RPBE": 1.34}], "agreement": {"margin": 0.03, "all methods but RPBE": {"on_each_member's_sign": {"agree": 2, "disagree": 0}, "on_each_pair's_order": {"agree": 1, "disagree": 0}}, "all methods": {"on_each_member's_sign": {"agree": 2, "disagree": 0}, "on_each_pair's_order": {"agree": 1, "disagree": 0}}, "HSE06-D3(BJ) against r²SCAN+rVV10": {"on_each_member's_sign": {"agree": 2, "disagree": 0}, "on_each_pair's_order": {"agree": 1, "disagree": 0}, "mean_difference": 0.15, "mean_absolute_difference_as_percent_of_the_mean_size": 29.7, "mean_absolute_difference_in_changes_between_members_as_percent_of_their_mean_size": 11.3}, "rev-vdW-DF2 against r²SCAN+rVV10": {"on_each_member's_sign": {"agree": 2, "disagree": 0}, "on_each_pair's_order": {"agree": 1, "disagree": 0}, "mean_difference": 0.0, "mean_absolute_difference_as_percent_of_the_mean_size": 2.0, "mean_absolute_difference_in_changes_between_members_as_percent_of_their_mean_size": 2.8}, "RPBE against r²SCAN+rVV10": {"on_each_member's_sign": {"agree": 2, "disagree": 0}, "on_each_pair's_order": {"agree": 1, "disagree": 0}, "mean_difference": 0.415, "mean_absolute_difference_as_percent_of_the_mean_size": 82.2, "mean_absolute_difference_in_changes_between_members_as_percent_of_their_mean_size": 18.3}}}, {"quantity": "the adsorption energy, in eV", "methods_and_checks": ["Plane-wave PAW DFT on slabs in VASP 6.6.1, with no zero-point terms. A learned potential proposed the structures, r²SCAN+rVV10 converged them, and any other method is a single point on those. Where 17 saddles from the same search were set against experiments, mostly for small molecules on silicon and metals, r²SCAN+rVV10's energy from the gas was off by 0.38 eV on average (70% of their mean size), and too low in 16. Against seven measured activation energies of eliminations from silanes, halodisilanes and germanes in the gas, r²SCAN+rVV10 with zero-point terms was off by 0.18 eV on average (8%), and missed our mark on the changes between like reactions (0.28 eV off, or about 100% of their mean size). On those molecules ωB97M-V (7%) and CCSD(T) (5%) met our marks. The highest step of one atom's removal didn't predict the measured activation energies of eight whole etches of Si and SiO₂, and missed our mark. Three of those, all by halogens or their atoms, had a stage for which no path to a stable product was found, and the other five were off by 0.8 eV on average (about 80%). These checks, and any counts of repeated searches, are from calculations in our DFT code, another code. The quickest 26 of 28 steps that were searched afresh in both codes had the same sort of outcome, though in one a search found only a part of the path. Their r²SCAN+rVV10 barriers and other energies differed by a mean 0.018 eV (under 2%), and by at most 0.05 eV but for two reaction energies (0.13 and 0.28 eV), whose searches probably found different products. The other 2 weren't compared. RPBE has no dispersion term, so can put a state that dispersion binds, as it does a large adsorbed molecule, far too high. The methods' agreement is therefore also counted without it."], "members": [{"member": "to *NH (a back bond)", "note": "Its own record lists a doubt.", "r²SCAN+rVV10": -0.88, "HSE06-D3(BJ)": -0.82, "rev-vdW-DF2": -0.82, "RPBE": -0.42}, {"member": "to *O (a back bond)", "note": "Its own record lists a doubt.", "r²SCAN+rVV10": -0.93, "HSE06-D3(BJ)": -0.85, "rev-vdW-DF2": -0.86, "RPBE": -0.5}], "agreement": {"margin": 0.03, "all methods but RPBE": {"on_each_member's_sign": {"agree": 2, "disagree": 0}, "on_each_pair's_order": {"agree": 0, "disagree": 0, "too_close_to_tell": 1}}, "all methods": {"on_each_member's_sign": {"agree": 2, "disagree": 0}, "on_each_pair's_order": {"agree": 0, "disagree": 0, "too_close_to_tell": 1}}, "HSE06-D3(BJ) against r²SCAN+rVV10": {"on_each_member's_sign": {"agree": 2, "disagree": 0}, "on_each_pair's_order": {"agree": 0, "disagree": 0, "too_close_to_tell": 1}, "mean_difference": 0.07, "mean_absolute_difference_as_percent_of_the_mean_size": 7.7, "mean_absolute_difference_in_changes_between_members_as_percent_of_their_mean_size": 40.0}, "rev-vdW-DF2 against r²SCAN+rVV10": {"on_each_member's_sign": {"agree": 2, "disagree": 0}, "on_each_pair's_order": {"agree": 1, "disagree": 0}, "mean_difference": 0.065, "mean_absolute_difference_as_percent_of_the_mean_size": 7.2, "mean_absolute_difference_in_changes_between_members_as_percent_of_their_mean_size": 20.0}, "RPBE against r²SCAN+rVV10": {"on_each_member's_sign": {"agree": 2, "disagree": 0}, "on_each_pair's_order": {"agree": 1, "disagree": 0}, "mean_difference": 0.445, "mean_absolute_difference_as_percent_of_the_mean_size": 49.2, "mean_absolute_difference_in_changes_between_members_as_percent_of_their_mean_size": 60.0}}}, {"quantity": "the reaction energy, in eV", "methods_and_checks": ["Plane-wave PAW DFT on slabs in VASP 6.6.1, with no zero-point terms. A learned potential proposed the structures, r²SCAN+rVV10 converged them, and any other method is a single point on those. Where 17 saddles from the same search were set against experiments, mostly for small molecules on silicon and metals, r²SCAN+rVV10's energy from the gas was off by 0.38 eV on average (70% of their mean size), and too low in 16. Against seven measured activation energies of eliminations from silanes, halodisilanes and germanes in the gas, r²SCAN+rVV10 with zero-point terms was off by 0.18 eV on average (8%), and missed our mark on the changes between like reactions (0.28 eV off, or about 100% of their mean size). On those molecules ωB97M-V (7%) and CCSD(T) (5%) met our marks. The highest step of one atom's removal didn't predict the measured activation energies of eight whole etches of Si and SiO₂, and missed our mark. Three of those, all by halogens or their atoms, had a stage for which no path to a stable product was found, and the other five were off by 0.8 eV on average (about 80%). These checks, and any counts of repeated searches, are from calculations in our DFT code, another code. The quickest 26 of 28 steps that were searched afresh in both codes had the same sort of outcome, though in one a search found only a part of the path. Their r²SCAN+rVV10 barriers and other energies differed by a mean 0.018 eV (under 2%), and by at most 0.05 eV but for two reaction energies (0.13 and 0.28 eV), whose searches probably found different products. The other 2 weren't compared. RPBE has no dispersion term, so can put a state that dispersion binds, as it does a large adsorbed molecule, far too high. The methods' agreement is therefore also counted without it."], "members": [{"member": "to *NH (a back bond)", "note": "Its own record lists a doubt. It's to the lowest product found. The path's own is -1.09 eV in r²SCAN+rVV10.", "r²SCAN+rVV10": -1.3, "HSE06-D3(BJ)": -1.1, "rev-vdW-DF2": -1.09, "RPBE": -0.6}, {"member": "to *O (a back bond)", "note": "Its own record lists a doubt. It's to the lowest product found. The path's own is -0.56 eV in r²SCAN+rVV10. ", "r²SCAN+rVV10": -0.85, "HSE06-D3(BJ)": -0.71, "rev-vdW-DF2": -0.73, "RPBE": -0.52}], "agreement": {"margin": 0.03, "all methods but RPBE": {"on_each_member's_sign": {"agree": 2, "disagree": 0}, "on_each_pair's_order": {"agree": 1, "disagree": 0}}, "all methods": {"on_each_member's_sign": {"agree": 2, "disagree": 0}, "on_each_pair's_order": {"agree": 1, "disagree": 0}}, "HSE06-D3(BJ) against r²SCAN+rVV10": {"on_each_member's_sign": {"agree": 2, "disagree": 0}, "on_each_pair's_order": {"agree": 1, "disagree": 0}, "mean_difference": 0.17, "mean_absolute_difference_as_percent_of_the_mean_size": 15.8, "mean_absolute_difference_in_changes_between_members_as_percent_of_their_mean_size": 13.3}, "rev-vdW-DF2 against r²SCAN+rVV10": {"on_each_member's_sign": {"agree": 2, "disagree": 0}, "on_each_pair's_order": {"agree": 1, "disagree": 0}, "mean_difference": 0.165, "mean_absolute_difference_as_percent_of_the_mean_size": 15.3, "mean_absolute_difference_in_changes_between_members_as_percent_of_their_mean_size": 20.0}, "RPBE against r²SCAN+rVV10": {"on_each_member's_sign": {"agree": 2, "disagree": 0}, "on_each_pair's_order": {"agree": 1, "disagree": 0}, "mean_difference": 0.515, "mean_absolute_difference_as_percent_of_the_mean_size": 47.9, "mean_absolute_difference_in_changes_between_members_as_percent_of_their_mean_size": 82.2}}}]}